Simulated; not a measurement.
{"step": "NH3* → NH2* + H*", "covered_by": "acac*, 4 in the cell, or 2.5 a nm²", "abbreviations": {"acac": "acetylacetonate, C5H7O2"}, "face": "Ru(0001)", "about": "Part of a network of reactions for the thermal atomic layer deposition of Ru on itself. The slab was cut from the crystal at rev-vdW-DF2's lattice (a = 2.711, c = 4.276 Å), and is 6.4 Å thick, with its lowest 50% of atoms held. In rev-vdW-DF2's tests of this slab with Cl, CO and an adatom, a finer k-mesh than the energies' moved an energy of adsorption by up to 0.01 eV (0.5%), a wider cell (where the site was the same) by 0.01 eV (0.6%), and more held layers by 0.07 eV (3.3%), where the percentages are of those energies' mean size.", "method": "Plane-wave PAW DFT in our DFT code. rev-vdW-DF2 made the structures and vibrations, from starts that learned potentials proposed, and r²SCAN+rVV10, optB88-vdW and RPBE are single points on those structures. optB88-vdW is close kin to rev-vdW-DF2, so their agreement shows little. RPBE has no dispersion, so it binds large fragments too weakly, to the slab and to each other. A star marks what is adsorbed. Energies are electronic, with no zero-point energy unless they say so. PET-MAD ran with D3 dispersion. The slab is Ru100, with its lowest 50 atoms held, in a cell of 1.59 nm² by 25 Å, with a dipole correction. Its k-mesh is 2×2 shifted for structures and 3×3 shifted for energies, which are extrapolated from a Gaussian smearing of 0.2 eV. Each energy had a search for lower electronic states. rev-vdW-DF2's also tested for a magnet, and the other methods have spin only where it found one. In a bond or a structure the slab's atoms are marked (s) and the layer's (l), and z is from the slab's highest atom under the layer alone. Atoms count as bonded within 1.22 times the sum of their covalent radii plus 0.1 Å, and hollows of different stacking aren't told apart. Wavenumbers are with the slab held still, so by the reduced mass the stretch of a bond to one of its atoms is too low, by up to about half where that atom is much the lighter. The layer is held still too, so the stretch of a heavy atom's bond to one of its light atoms can be several times too low. The layer's copies are spectators, and whatever the equation names is added to them. Every structure has that same count, which stay whole on the slab but are arranged anew, and its energy is taken against the layer alone, as its own search arranged it, which needn't be the lowest way. What is added can squeeze the spectators into the rest of a small cell, which can cost more than on a wide face at this coverage. Only a metal atom that is added, bare or in a complex, may bond to spectators, and not if one of its ligands is their like. Any other bond to one counts as another species, and so as another step. Whether such a layer would form, or last at a process's temperature, isn't tested here. Each reactant and product is at its lowest found, in a cell of its own with the whole layer.", "the_layer_alone_in_rev-vdW-DF2": {"copies_by_their_bonds": {"C to 1 Ru (×2); O to 1 Ru (×2)": 2, "C to 1 Ru (×3); O to 1 Ru; O to 2 Ru": 1, "C to 1 Ru; H to 1 Ru (×2); O to 1 Ru (×2)": 1}}, "search": "The learned potential PET-MAD began 18 scans and 40 guesses with the bonds half made, tried tops in 112 further arrangements of the spectators, and refined the lowest. DFT tried 3 of its lowest paths, and a lower one may exist. Moves between sites, of the spectators too, are taken to be faster than the step.", "known_errors": ["Against 15 barriers of small molecules on Ru, Rh, Ir and NiAl, derived from measurements (three are those of functionals that match molecular beams, one of them RPBE), the mean absolute error was 0.41 eV (46% of the mean size) in rev-vdW-DF2, 0.50 (55%) in r²SCAN+rVV10, 0.35 (39%) in optB88-vdW and 0.16 (18%) in RPBE. On average rev-vdW-DF2 put the 7 from the gas 0.56 eV (77%) too low, the 5 splittings on the surface 0.29 eV (31%) too low and the 3 recombinations 0.28 eV (22%) too high. In rev-vdW-DF2, 29 differences between them of over 0.2 eV (0.87 on average) were 58% off, and 86% had the right sign. So rev-vdW-DF2 missed our pass mark (0.2 eV and 25%, with differences under 50% off and 85% right in sign). RPBE met it. Trends between faces are barely tested. No measured case had a halogen, a precursor or a large ligand, or was on Mo or a silicide.", "That check is of clean faces. Among spectators only two values were checked, water's binding among O on Ru and CO's barrier to burning among O on Rh (with 0.44 of a layer, against the measured 0.5), and the mean absolute error was 0.18 eV (20% of the mean size) in rev-vdW-DF2, 0.33 (37%) in r²SCAN+rVV10, 0.18 (21%) in optB88-vdW and 0.27 (30%) in RPBE. These are too few for a pass.", "A lower arrangement may exist. A fragment that is no step's reactant has seldom had such a start.", "Of 161 random states and tops on covered faces, a search twice as long from another seed found one lower by over 0.1 eV for 29 (18%), by 1.12 eV at most, and only a higher one for 25. It found one for 1 of the 2 that had none.", "In 14 random cases with no spin in the narrower cells, VASP's r²SCAN+rVV10 gave the saddles' heights over their two ends within 0.008 eV of this program's on average (1.0% of their mean size), and 0.04 eV at worst."], "outcome": "The top is a saddle that was converged on DFT's forces, with a negative curvature along its mode. DFT relaxations from its two sides gave the structures before and after it. Those could stop at 0.05 eV/Å, so either may be a shelf and no true minimum.", "top_above_the_reactants_eV": {"covered": {"rev-vdW-DF2": 1.89, "r²SCAN+rVV10": 1.68, "optB88-vdW": 1.84, "RPBE": 2.01, "range": "0.33 eV, 18% of their mean size (0.21 eV without RPBE)"}, "clean": {"rev-vdW-DF2": 1.21, "r²SCAN+rVV10": 1.24, "optB88-vdW": 1.27, "RPBE": 1.36}}, "top_above_the_free_molecule_eV": {"covered": {"rev-vdW-DF2": 0.33, "r²SCAN+rVV10": 0.19, "optB88-vdW": 0.32, "RPBE": 1.19, "range": "1.00 eV, 197% of their mean size (0.14 eV without RPBE)", "signs": "agree"}, "clean": {"rev-vdW-DF2": 0.03, "r²SCAN+rVV10": -0.06, "optB88-vdW": 0.1, "RPBE": 0.72}}, "top_above_the_products_eV": {"covered": {"rev-vdW-DF2": 1.66, "r²SCAN+rVV10": 1.72, "optB88-vdW": 1.64, "RPBE": 1.8, "range": "0.16 eV, 9% of their mean size (0.08 eV without RPBE)"}, "clean": {"rev-vdW-DF2": 1.39, "r²SCAN+rVV10": 1.48, "optB88-vdW": 1.39, "RPBE": 1.38}}, "reaction_energy_eV": {"covered": {"rev-vdW-DF2": 0.22, "r²SCAN+rVV10": -0.04, "optB88-vdW": 0.19, "RPBE": 0.2, "range": "0.26 eV, 160% of their mean size (0.26 eV without RPBE)", "signs": "differ"}, "clean": {"rev-vdW-DF2": -0.18, "r²SCAN+rVV10": -0.24, "optB88-vdW": -0.12, "RPBE": -0.01}}, "rise_of_the_top_from_the_clean_face_eV": {"rev-vdW-DF2": 0.3, "r²SCAN+rVV10": 0.26, "optB88-vdW": 0.22, "RPBE": 0.47, "range": "0.25 eV, 80% of their mean size (0.08 eV without RPBE)", "signs": "agree"}, "rates": {"about": "By transition-state theory, at kT/h over the highest in free energy of the top and the two sides, with no tunnelling, diffusion or count of equivalent paths. Where two fragments meet, a constant is per site, and is to be multiplied by both coverages. The adsorbate's atoms vibrate harmonically on a rigid slab, with imaginary modes and those under 50 cm⁻¹ raised to that, which understates the entropy of what is loosely bound. They leave out the layer's own vibrations and the entropy of its arrangements.", "°C": [200, 300, 400], "forward": {"rev-vdW-DF2_zero_point_change_to_the_top_eV": -0.25, "rev-vdW-DF2_prefactor_over_the_top_at_300_°C_per_s": "2.3e+13", "log10_rate_constant_per_s": {"rev-vdW-DF2": [-4.2, -1.1, 1.2], "r²SCAN+rVV10": [-2.0, 0.8, 2.7], "optB88-vdW": [-3.7, -0.6, 1.6], "RPBE": [-5.5, -2.1, 0.3], "range": [3.5, 2.9, 2.4], "range_without_RPBE": [2.2, 1.9, 1.5]}}, "backward": {"rev-vdW-DF2_zero_point_change_to_the_top_eV": -0.05, "rev-vdW-DF2_prefactor_over_the_top_at_300_°C_per_s": "1.8e+13", "log10_rate_constant_per_s": {"rev-vdW-DF2": [-4.0, -1.0, 1.2], "r²SCAN+rVV10": [-4.7, -1.5, 0.8], "optB88-vdW": [-3.8, -0.8, 1.3], "RPBE": [-5.5, -2.2, 0.2], "range": [1.7, 1.4, 1.1], "range_without_RPBE": [0.9, 0.7, 0.5]}}, "from_the_gas": {"about": "Of an ideal gas that is trapped at every collision, and then either leaves or takes this step, on 15 sites a nm². It assumes a free way to where the path begins, which may be a ready hole in the layer, so the real chance may be orders of magnitude lower.", "collisions_per_site_and_s_at_10_Pa": [20000.0, 18000.0, 16000.0], "log10_chance_per_collision_if_the_way_in_is_free": {"rev-vdW-DF2": [-5.9, -5.4, -5.0], "r²SCAN+rVV10": [-4.5, -4.2, -4.0], "optB88-vdW": [-5.8, -5.3, -5.0], "RPBE": [-15.1, -13.0, -11.5], "range": [10.6, 8.8, 7.5], "range_without_RPBE": [1.4, 1.2, 1.0]}}}, "in_rev-vdW-DF2": {"apart": {"NH3*": "N to 1 Ru", "H*": "H to 3 Ru", "NH2*": "N to 2 Ru"}, "along_the_path": {"before": {"eV_against_the_top_on_the_structures_mesh": -1.08, "parting_N1–H3_Å": 1.02, "bonded": "N to 1 Ru"}, "top": {"eV_against_the_top_on_the_structures_mesh": 0.0, "parting_N1–H3_Å": 1.42, "bonded": "N to 2 Ru; H to 1 Ru"}, "after": {"eV_against_the_top_on_the_structures_mesh": -1.17, "parting_N1–H3_Å": 2.35, "bonded": "N to 2 Ru; H to 3 Ru"}}, "at_the_top": {"bonds_to_the_slab_Å": {"N1–Ru(s)": [2.14, 2.42], "H3–Ru(s)": [1.78]}, "own_bonds_Å": {"N1–H2": 1.03, "N1–H4": 1.04}, "bader_charge_e": -0.17, "bader_charges_e": {"N1": -1.05, "H2": 0.35, "H3": 0.08, "H4": 0.44}, "work_function_eV": {"the_layer_alone": 3.63, "with_it": 3.4}, "wavenumbers_cm-1": "1263i 167 251 403 556 644 808 919 1408 1511 3084 3363", "to_the_nearest_spectators_Å": ["H4–O(l) 1.79", "H2–H(l) 2.35", "H3–C(l) 2.72"], "structure_Å": "N1 0.00 0.00 1.69; H2 -0.78 0.14 2.34; H3 -0.10 1.33 1.19; H4 0.85 -0.32 2.19; Ru(s) 1.09 1.16 -0.13; Ru(s) -0.33 -1.11 -0.11; O(l) 2.40 -1.22 2.03; H(l) -2.81 -1.05 2.31; C(l) -0.81 3.74 2.21"}}, "notes": ["Some of the clean face's values are from a cell of another width."], "run_times": ["a search for a fragment's layers with the learned potential PET-MAD (226 atoms): 8,138 s on 16 vCPUs (AMD EPYC).", "anneals by molecular dynamics, and relaxations with a learned potential, and not DFT (156 atoms): 108 s on one shared H100.", "relaxations with a learned potential, and not DFT (156 atoms): 3 s on one shared H100.", "rev-vdW-DF2 relaxation of a slab in our DFT code, 4 runs (156 atoms): 301 to 1,219 s each on 16 vCPUs (AMD EPYC).", "a run of our DFT code that needed more memory (156 atoms): 382 s on 16 vCPUs (AMD EPYC).", "rev-vdW-DF2 single point on a slab in our DFT code, with a search for lower electronic states (156 atoms): 546 s on 32 vCPUs (AMD EPYC).", "a search for a fragment's poses with the learned potential PET-MAD (104 atoms): 155 s on 16 vCPUs (Intel Xeon).", "a search for a step's saddles with the learned potential PET-MAD, 2 runs (104 to 160 atoms): 928 to 3,534 s each on 16 vCPUs (AMD EPYC, Intel Xeon).", "a search for a fragment's poses among spectators with the learned potential PET-MAD (160 atoms): 863 s on 16 vCPUs (AMD EPYC).", "rev-vdW-DF2 search for a saddle and its ends in our DFT code, with the learned potential PET-MAD choosing the steps (160 atoms): 3,546 s on 16 vCPUs (Intel Xeon).", "rev-vdW-DF2 single point on a slab in our DFT code, with a search for lower electronic states, 3 runs (156 to 160 atoms): 96 to 2,462 s each on 16 vCPUs (AMD EPYC, Intel Xeon).", "r²SCAN+rVV10 single point on a slab in our DFT code, with a search for lower electronic states, 2 runs (156 to 160 atoms): 575 to 1,625 s each on 16 vCPUs (AMD EPYC, Intel Xeon).", "optB88-vdW single point on a slab in our DFT code, with a search for lower electronic states, 2 runs (156 to 160 atoms): 146 to 174 s each on 16 vCPUs (AMD EPYC).", "RPBE single point on a slab in our DFT code, with a search for lower electronic states, 2 runs (156 to 160 atoms): 143 to 240 s each on 16 vCPUs (AMD EPYC, Intel Xeon).", "rev-vdW-DF2 force constants of an adsorbate by finite differences in our DFT code (160 atoms): 974 s on 16 vCPUs (AMD EPYC)."]}